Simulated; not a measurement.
{"formula": "Cs2MnBr4Cl2", "space_group": "I4/mmm", "property": "magnetocrystalline anisotropy and orbital moments", "method": {"name": "r²SCAN with spin–orbit coupling, in the projected form, by second variation", "program": "dft", "known_error": "On insulators with first-row d³ or high-spin d⁵ ions in our tests, it missed the measured anisotropy by up to 0.35 meV per magnetic atom. On eight of those in the DFT code, second variation missed by up to 0.13 meV, which was half of that crystal's measured value, and gave the wrong sign for one with a tiny anisotropy. r²SCAN has no unique form for spins that can tilt. On 60 random magnets with small cells, in the DFT code but with older PAW data and coarser k-meshes, the spin–orbit part in its multicollinear form, which we trust less, differed from the projected form's by a median of 21%, and had the other sign for 6. In the projected form, second variation came within 10% of self-consistent runs for 56 of the 58 of those that had both."}, "notes": ["None of the insulators with first-row d³ or high-spin d⁵ ions that we set against measurement had a measured anisotropy over 0.3 meV per magnetic atom. Where the calculated one was larger, PBE and r²SCAN have differed by as much as a factor of two or three.", "The anisotropy is for 0 K, and includes the dipolar energy. We haven't tested the orbital moments against measurements.", "The remaining notes are on the crystal's structure and ground state.", "In our tests on five chlorides and bromides, the gap in r²SCAN with a U was up to 1.5 eV too narrow.", "r²SCAN+U+rVV10 can choose the wrong magnetic order, or give one to a crystal that really has none."], "values": {"anisotropy_constant_MJ_per_m3": 0.46, "anisotropy_energy_meV_per_magnetic_atom": 0.81, "easy_axis": "c", "hard_axis": "[1 −1 0]", "direction_is_clear_of_the_known_error": true, "orbital_moments_μB": {"spins along c": {"Mn": 0.052, "Br": 0.018}, "spins along [110]": {"Mn": 0.019, "Br": 0.009}}}, "structure": {"cell": {"a": 7.298, "c": 10.611}, "sites": [["Cs", "4d", 0, 0.5, 0.25], ["Mn", "2a", 0, 0, 0], ["Br", "8h", 0.241, 0.241, 0], ["Cl", "4e", 0, 0, 0.2166]], "relaxed_in": "r²SCAN+U+rVV10 (U = 1.7 eV on Mn)", "starting_structure": "a calculated one from the Alexandria database"}, "ground_state": {"method": "r²SCAN+U+rVV10", "program": "dft", "energy_above_hull_meV_per_atom": 46, "magnetic_order": "antiferromagnetic"}, "notes_on_the_results": {"notes": ["In the calculated order, spins are opposed in all of the Mn–Mn pairs at 7.30 Å and in half at 7.40 Å. The real crystal's pattern can be another.", "Spin–orbit coupling is added to the collinear state by second variation. In r²SCAN the spin moments within atomic spheres are Mn ±3.08, Br ±0.04 μB. This calculation leaves out the U, so its moments and gap differ from the ground state's. Without spin–orbit coupling, and on a rough k-mesh, the gap is about 0.7 eV.", "The easiest direction is c. Spins along [110] cost 0.81 meV per magnetic atom more, and along [1 −1 0], the hardest, 0.87. The barrier between the first two is K = 0.46 MJ/m³. The order has less symmetry than the crystal, and this is for the domain whose spins are reversed by the shortest step along [1 −1 1] and kept by that along [111].", "In meV per magnetic atom, the energy along [110] less that along c is made of +0.81 from spin–orbit coupling in second variation and +0.00 from the dipolar fields between the atoms (without a sample's shape). Half the change in each element's spin–orbit energy is Cs +0.00, Mn −0.10, Br +0.89, Cl −0.06. That splits what two elements cause together equally between them, and would add up to the first part if second order were exact.", "Orbital moments are means over a site's atoms, projected on orthogonalised (Löwdin) atomic orbitals, in second variation, and positive where parallel to the atom's spin.", "The dipolar part is summed over the spin density of the run without spin–orbit coupling. It leaves out each atom's field on itself, taking an atom to be all the points that lie nearest to it.", "In its projected form, r²SCAN sees the spin density only along the direction that is being tested, so a tilt of the spins away from that direction has no exchange field.", "The finest k-mesh has 256 points, with a smearing of 0.05 eV. The directions are compared by their free energies at that smearing. The PAW data and the cutoff, of 528 eV, are the defaults of the DFT code."]}, "run_times": {"this_property": ["r²SCAN single point (18 atoms, 32 k-points, spin-polarised): 17 s on 4 vCPUs (Intel Xeon).", "NumPy and SciPy, dipolar sum over the spin density: 13 s on 4 vCPUs (Intel Xeon).", "r²SCAN single point with force-theorem magnetic anisotropy, continued from the converged state, 2 runs (18 atoms, 32 k-points, spin-polarised): 77 s and 3.4 min (256-point k-mesh for the non-self-consistent bands) on 4 vCPUs (Intel Xeon).", "Together these used 21 vCPU-minutes."]}}